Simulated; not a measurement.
{"formula": "Ba2MnZrSe5", "space_group": "Cmc2_1", "property": "magnetic ground state among collinear orders", "method": {"name": "r²SCAN+rVV10", "program": "dft", "known_error": "On insulators without a U in our tests, it told rightly whether a magnet has a net moment or is an antiferromagnet in 124 of 135, missed measured ordered moments by 0.4 μB on average, and gave an order to 9 of 22 that really have none. Its competing phases and elements may have used one too. Put on one zero, their energies agreed within 0.13 meV per atom in nine of ten, but about one magnetic run in fifty ended in another state."}, "notes": ["The moments are spins alone, and a site's is that within a sphere whose radius is about 0.4 of its atom's shortest bond.", "Without a U, the gap in r²SCAN+rVV10 of a compound with moments on an open d shell can be several times too narrow."], "caution": "Some of these results are doubtful; see the notes after them.", "structure": {"cell": {"a": 4.17, "b": 18.48, "c": 13.121}, "sites": [["Ba", "4a", 0, 0.1116, 0], ["Ba", "4a", 0, 0.127, 0.374], ["Mn", "4a", 0, 0.4389, 0.2429], ["Zr", "4a", 0, 0.2073, 0.6682], ["Se", "4a", 0, 0.0603, 0.6372], ["Se", "4a", 0, 0.2873, 0.0334], ["Se", "4a", 0, 0.3059, 0.3102], ["Se", "4a", 0, 0.3483, 0.6835], ["Se", "4a", 0, 0.5007, 0.4077]], "relaxed_in": "r²SCAN+rVV10", "starting_structure": "a calculated one from the Alexandria database"}, "values": {"magnetic_order": "antiferromagnetic", "kind_of_order_is_decided_in_this_method": true, "net_moment_μB_per_formula_unit": 0.0, "site_moments_μB": {"Mn": [4.13, -4.13]}, "list_of_orders": [{"order": "the ground state's order (spins opposed in all of the Mn–Mn pairs at 4.18 Å, none at 6.93 Å and half at 9.47 Å)", "energy_meV_per_magnetic_atom": -36}, {"order": "spins opposed in all of the Mn–Mn pairs at 4.18 Å, half at 6.93 Å and half at 9.47 Å", "energy_meV_per_magnetic_atom": -35}, {"order": "spins opposed in all of the Mn–Mn pairs at 4.18 Å, all at 6.93 Å and half at 9.47 Å", "energy_meV_per_magnetic_atom": -34}, {"order": "spins opposed in none of the Mn–Mn pairs at 4.18 Å, all at 6.93 Å and all at 9.47 Å", "energy_meV_per_magnetic_atom": -2.5}, {"order": "parallel spins", "energy_meV_per_magnetic_atom": 0}]}, "ground_state": {"method": "r²SCAN+rVV10", "program": "dft", "energy_above_hull_meV_per_atom": 27}, "notes_on_the_results": {"notes": ["By their coarse meshes of k-points, the list's energies can be several meV off.", "Spins are opposed in all of the Mn–Mn pairs at 4.17 Å. The spins form alternating (110) layers, 4.1 Å apart.", "This is the lowest state found from nine collinear starts. The list's distances and energies, per Mn, are from rougher runs with fewer k-points, on the structure relaxed from parallel spins. With the two compared states relaxed and with the full k-points, this state lies 37 meV per Mn below parallel spins. The list leaves out further states, from −1.9 up."]}}